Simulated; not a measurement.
{"fragment": "NH", "formula": "HN", "covered_by": "NH*, 14 in the cell, or 12.5 a nm²", "face": "Mo(110)", "about": "Part of a network of reactions for the thermal atomic layer deposition of Mo on itself. The slab was cut from the crystal at rev-vdW-DF2's lattice (a = 3.149 Å), and is 6.7 Å thick, with its lowest 50% of atoms held. In rev-vdW-DF2's tests of this slab with Cl, CO and an adatom, a finer k-mesh than the energies' moved an energy of adsorption by up to 0.03 eV (1.5%), a wider cell (where the site was the same) by 0.02 eV (0.8%), and more held layers by 0.02 eV (0.9%), where the percentages are of those energies' mean size. ", "method": "Plane-wave PAW DFT in our DFT code. rev-vdW-DF2 made the structures and vibrations, from starts that learned potentials proposed, and r²SCAN+rVV10, optB88-vdW and RPBE are single points on those structures. optB88-vdW is close kin to rev-vdW-DF2, so their agreement shows little. RPBE has no dispersion, so it binds large fragments too weakly, to the slab and to each other. A star marks what is adsorbed. Energies are electronic, with no zero-point energy unless they say so. PET-MAD ran with D3 dispersion. The slab is Mo64, with its lowest 32 atoms held, in a cell of 1.12 nm² by 22.5 Å, with a dipole correction. Its k-mesh is 2×2 shifted for structures and 3×3 for energies, which are extrapolated from a Gaussian smearing of 0.2 eV. Each energy had a search for lower electronic states. rev-vdW-DF2's also tested for a magnet, and the other methods have spin only where it found one. In a bond or a structure the slab's atoms are marked (s) and the layer's (l), and z is from the slab's highest atom under the layer alone. Atoms count as bonded within 1.22 times the sum of their covalent radii plus 0.1 Å, and hollows of different stacking aren't told apart. Wavenumbers are with the slab held still, so by the reduced mass the stretch of a bond to one of its atoms is too low, by up to about half where that atom is much the lighter. The layer is held still too, so the stretch of a heavy atom's bond to one of its light atoms can be several times too low. The layer's copies are spectators, and whatever the equation names is added to them. Every structure has that same count, which stay whole on the slab but are arranged anew, and its energy is taken against the layer alone, as its own search arranged it, which needn't be the lowest way. What is added can squeeze the spectators into the rest of a small cell, which can cost more than on a wide face at this coverage. Only a metal atom that is added, bare or in a complex, may bond to spectators, and not if one of its ligands is their like. Any other bond to one counts as another species, and so as another step. Whether such a layer would form, or last at a process's temperature, isn't tested here.", "the_layer_alone_in_rev-vdW-DF2": {"copies_by_their_bonds": {"N to 3 Mo": 10, "N to 4 Mo": 4}}, "known_errors": ["Against 9 binding energies of H, O and small molecules on Ru, Rh and Ir, derived from measurements, the mean absolute error was 0.33 eV (29% of the mean size) in rev-vdW-DF2, 0.49 (43%) in r²SCAN+rVV10, 0.33 (29%) in optB88-vdW and 0.29 (25%) in RPBE. In rev-vdW-DF2, all of them were too strong. RPBE's error is mostly that of NH₃ and two alkanes, which it binds too weakly or not at all. In rev-vdW-DF2, 7 differences between them of over 0.2 eV (0.61 on average) were 25% off, and 100% had the right sign. So rev-vdW-DF2 missed our pass mark (0.2 eV and 25%, with differences under 50% off and 85% right in sign). Trends between faces are barely tested. No measured case had a halogen, a precursor or a large ligand, or was on Mo or a compound.", "That check is of clean faces. Among spectators only two values were checked, water's binding among O on Ru and CO's barrier to burning among O on Rh (with 0.44 of a layer, against the measured 0.5), and the mean absolute error was 0.18 eV (20% of the mean size) in rev-vdW-DF2, 0.33 (37%) in r²SCAN+rVV10, 0.18 (21%) in optB88-vdW and 0.27 (30%) in RPBE. These are too few for a pass.", "A lower arrangement may exist. A fragment that is no step's reactant has seldom had such a start.", "Of 161 random states and tops on covered faces, a search twice as long from another seed found one lower by over 0.1 eV for 29 (18%), by 1.12 eV at most, and only a higher one for 25. It found one for 1 of the 2 that had none.", "In 14 random cases with no spin in the narrower cells, VASP's r²SCAN+rVV10 gave the saddles' heights over their two ends within 0.008 eV of this program's on average (1.0% of their mean size), and 0.04 eV at worst."], "search": "The learned potential PET-MAD relaxed 56 starts, and then 48 changes to the lowest. Some were set aside, as a spectator broke up (3 starts). Another learned potential relaxed the lowest again. DFT relaxed 4 of the proposed structures.", "reaction": "NH3(g) → NH* + H2(g)", "its_energy_eV": {"covered": {"rev-vdW-DF2": -0.57, "r²SCAN+rVV10": -0.57, "optB88-vdW": -0.58, "RPBE": 0.1, "range": "0.68 eV, 149% of their mean size (0.01 eV without RPBE)", "signs": "differ, but only by RPBE's"}, "clean": {"rev-vdW-DF2": -1.45, "r²SCAN+rVV10": -1.52, "optB88-vdW": -1.49, "RPBE": -0.97}}, "rise_from_the_clean_face_eV": {"rev-vdW-DF2": 0.88, "r²SCAN+rVV10": 0.95, "optB88-vdW": 0.91, "RPBE": 1.06, "range": "0.18 eV, 19% of their mean size (0.07 eV without RPBE)", "signs": "agree"}, "in_rev-vdW-DF2": {"bonded": "N to 4 Mo", "bonded_on_the_clean_face": "N to 3 Mo", "bonds_to_the_slab_Å": {"N1–Mo(s)": [2.12, 2.12, 2.17, 2.2]}, "own_bonds_Å": {"N1–H2": 1.03}, "bader_charge_e": -0.91, "bader_charges_e": {"N1": -1.23, "H2": 0.31}, "work_function_eV": {"the_layer_alone": 2.8, "with_it": 2.75}, "wavenumbers_cm-1": "431 496 513 853 856 3247", "to_the_nearest_spectators_Å": ["N1–N(l) 2.58", "N1–N(l) 2.72", "N1–N(l) 2.73"], "structure_Å": "N1 0.00 0.00 0.77; H2 0.00 0.05 1.80; Mo(s) -1.36 -1.51 0.00; Mo(s) -1.36 1.18 -0.34; Mo(s) 1.39 -1.52 -0.01; Mo(s) 1.37 1.17 -0.34; N(l) 0.00 -2.55 1.13; N(l) -2.72 0.01 0.76; N(l) 2.73 -0.02 0.74"}, "run_times": ["a search for a fragment's layers with the learned potential PET-MAD (100 atoms): 1,037 s on 16 vCPUs (AMD EPYC).", "anneals by molecular dynamics, and relaxations with a learned potential, and not DFT (92 atoms): 89 s on one shared H100.", "relaxations with a learned potential, and not DFT, 2 runs (92 to 94 atoms): 1 s each on one shared H100.", "rev-vdW-DF2 relaxation of a slab in our DFT code, 9 runs (92 to 94 atoms): 44 to 111 s each on 16 vCPUs (AMD EPYC).", "rev-vdW-DF2 single point on a slab in our DFT code, with a search for lower electronic states, 3 runs (92 to 94 atoms): 23 to 320 s each on 16 vCPUs (AMD EPYC).", "a search for a fragment's poses with the learned potential PET-MAD (66 atoms): 68 s on 16 vCPUs (AMD EPYC).", "a search for a fragment's poses among spectators with the learned potential PET-MAD (94 atoms): 222 s on 16 vCPUs (AMD EPYC).", "r²SCAN+rVV10 single point on a slab in our DFT code, with a search for lower electronic states, 2 runs (92 to 94 atoms): 138 to 181 s each on 16 vCPUs (AMD EPYC).", "optB88-vdW single point on a slab in our DFT code, with a search for lower electronic states, 2 runs (92 to 94 atoms): 47 to 70 s each on 16 vCPUs (AMD EPYC).", "RPBE single point on a slab in our DFT code, with a search for lower electronic states, 2 runs (92 to 94 atoms): 36 to 52 s each on 16 vCPUs (AMD EPYC).", "rev-vdW-DF2 force constants of an adsorbate by finite differences in our DFT code (94 atoms): 198 s on 16 vCPUs (AMD EPYC)."]}